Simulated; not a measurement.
{"formula": "C18H48GeSi4", "space_group": "R3", "property": "electric field gradients and quadrupole couplings", "method": {"name": "r²SCAN+rVV10", "program": "dft", "known_error": "In our tests on 74 crystals, 83 quadrupole couplings of various elements lay typically 10% from the measured ones, and within 25% four times in five, though small ones can be far off."}, "notes": ["The gradients are for atoms at rest. Vzz is the tensor's principal value of largest size. A coupling is the size of eQVzz/h, for the isotope's tabulated quadrupole moment Q (Stone, IAEA, INDC(NDS)-0833, 2021). A site's number counts its element's sites in the structure's order.", "Our tests had no ²H. Where water or a CH₃, NH₃ or NH₄ group turns, a measured coupling is an average, and can be far smaller.", "The remaining notes are on the crystal's structure and ground state.", "In a crystal of molecules, the gap in r²SCAN+rVV10 was typically 35 to 45% narrower than by G₀W₀ in our tests."], "structure": {"cell": {"a": 14.235, "c": 10.662}, "sites": [["Ge", "3a", 0, 0, -0.0032], ["Si", "3a", 0, 0, 0.2219], ["Si", "9b", 0.1756, 0.1143, 0.908], ["C", "9b", 0.0038, 0.7493, 0.9772], ["C", "9b", 0.0775, 0.2247, 0.247], ["C", "9b", 0.121, 0.4028, 0.5939], ["C", "9b", 0.1372, 0.0224, 0.2763], ["C", "9b", 0.165, 0.0548, 0.4142], ["C", "9b", 0.1629, 0.1326, 0.7354], ["H", "9b", 0.0067, 0.1123, 0.4774], ["H", "9b", 0.0284, 0.2563, 0.8832], ["H", "9b", 0.0565, 0.8718, 0.718], ["H", "9b", 0.0324, 0.6932, 0.5933], ["H", "9b", 0.042, 0.4393, 0.94], ["H", "9b", 0.0358, 0.5746, 0.6342], ["H", "9b", 0.0871, 0.8514, 0.2989], ["H", "9b", 0.0983, 0.2332, 0.1476], ["H", "9b", 0.0788, 0.6819, 0.7431], ["H", "9b", 0.0939, 0.324, 0.5493], ["H", "9b", 0.0969, 0.3883, 0.6925], ["H", "9b", 0.1129, 0.0558, 0.6872], ["H", "9b", 0.1691, 0.1316, 0.4366], ["H", "9b", 0.1531, 0.4226, 0.1038], ["H", "9b", 0.1619, 0.7387, 0.3591], ["H", "9b", 0.1975, 0.0899, 0.2189]], "relaxed_in": "r²SCAN+rVV10", "starting_structure": "a measured one from the Crystallography Open Database"}, "values": {"sites": {"Ge": {"Vzz_1e21_V_per_m2": -0.98, "asymmetry": 0.0, "Vzz_axis": "along c (towards a neighbouring Si)", "isotope": "73Ge", "quadrupole_coupling_size_MHz": 4.66, "highest_NQR_line_MHz": 0.777}, "Si1": {"Vzz_1e21_V_per_m2": 2.68, "asymmetry": 0.0}, "Si2": {"Vzz_1e21_V_per_m2": 1.45, "asymmetry": 0.1}, "C1": {"Vzz_1e21_V_per_m2": -1.04, "asymmetry": 0.03}, "C2": {"Vzz_1e21_V_per_m2": 0.58, "asymmetry": 0.31}, "C3": {"Vzz_1e21_V_per_m2": -1.07, "asymmetry": 0.1}, "C4": {"Vzz_1e21_V_per_m2": -1.27, "asymmetry": 0.27}, "C5": {"Vzz_1e21_V_per_m2": 0.57, "asymmetry": 0.22}, "C6": {"Vzz_1e21_V_per_m2": -0.99, "asymmetry": 0.23}, "H1": {"Vzz_1e21_V_per_m2": 2.8, "asymmetry": 0.03, "isotope": "2H", "quadrupole_coupling_size_MHz": 0.194, "highest_NQR_line_MHz": 0.146}, "H2": {"Vzz_1e21_V_per_m2": 2.88, "asymmetry": 0.03, "isotope": "2H", "quadrupole_coupling_size_MHz": 0.199, "highest_NQR_line_MHz": 0.15}, "H3": {"Vzz_1e21_V_per_m2": 2.86, "asymmetry": 0.03, "isotope": "2H", "quadrupole_coupling_size_MHz": 0.198, "highest_NQR_line_MHz": 0.15}, "H4": {"Vzz_1e21_V_per_m2": 2.83, "asymmetry": 0.03, "isotope": "2H", "quadrupole_coupling_size_MHz": 0.196, "highest_NQR_line_MHz": 0.148}, "H5": {"Vzz_1e21_V_per_m2": 2.75, "asymmetry": 0.02, "isotope": "2H", "quadrupole_coupling_size_MHz": 0.19, "highest_NQR_line_MHz": 0.144}, "H6": {"Vzz_1e21_V_per_m2": 2.87, "asymmetry": 0.04, "isotope": "2H", "quadrupole_coupling_size_MHz": 0.199, "highest_NQR_line_MHz": 0.151}, "H7": {"Vzz_1e21_V_per_m2": 2.78, "asymmetry": 0.03, "isotope": "2H", "quadrupole_coupling_size_MHz": 0.192, "highest_NQR_line_MHz": 0.146}, "H8": {"Vzz_1e21_V_per_m2": 2.81, "asymmetry": 0.02, "isotope": "2H", "quadrupole_coupling_size_MHz": 0.194, "highest_NQR_line_MHz": 0.147}, "H9": {"Vzz_1e21_V_per_m2": 2.88, "asymmetry": 0.03, "isotope": "2H", "quadrupole_coupling_size_MHz": 0.199, "highest_NQR_line_MHz": 0.151}, "H10": {"Vzz_1e21_V_per_m2": 2.83, "asymmetry": 0.03, "isotope": "2H", "quadrupole_coupling_size_MHz": 0.195, "highest_NQR_line_MHz": 0.148}, "H11": {"Vzz_1e21_V_per_m2": 2.87, "asymmetry": 0.03, "isotope": "2H", "quadrupole_coupling_size_MHz": 0.198, "highest_NQR_line_MHz": 0.15}, "H12": {"Vzz_1e21_V_per_m2": 2.9, "asymmetry": 0.03, "isotope": "2H", "quadrupole_coupling_size_MHz": 0.201, "highest_NQR_line_MHz": 0.152}, "H13": {"Vzz_1e21_V_per_m2": 2.83, "asymmetry": 0.02, "isotope": "2H", "quadrupole_coupling_size_MHz": 0.196, "highest_NQR_line_MHz": 0.148}, "H14": {"Vzz_1e21_V_per_m2": 2.76, "asymmetry": 0.02, "isotope": "2H", "quadrupole_coupling_size_MHz": 0.191, "highest_NQR_line_MHz": 0.144}, "H15": {"Vzz_1e21_V_per_m2": 2.85, "asymmetry": 0.03, "isotope": "2H", "quadrupole_coupling_size_MHz": 0.197, "highest_NQR_line_MHz": 0.149}, "H16": {"Vzz_1e21_V_per_m2": 2.71, "asymmetry": 0.04, "isotope": "2H", "quadrupole_coupling_size_MHz": 0.188, "highest_NQR_line_MHz": 0.143}}}, "ground_state": {"method": "r²SCAN+rVV10", "program": "dft", "energy_above_hull_meV_per_atom": 61, "magnetic_order": "none"}, "notes_on_the_results": {"notes": ["By Löwdin's projections, Ge's p orbital along the axis of Vzz holds 1.04 electrons, and the two across it 1.04 each on average. These counts move charge from anions to cations, so they compare only between sites with like neighbours, and to about 0.03 electron. In our tests an imbalance of under 0.2 electron followed the gradient poorly.", "The remaining notes are on the crystal's structure and ground state.", "Its volume ends 8% smaller than in the measured structure from which it began. The calculation leaves out thermal and zero-point expansion."]}, "run_times": {"this_property": ["r²SCAN+rVV10 single point with electric field gradients (71 atoms, 80 k-points): 13 s on 16 vCPUs (AMD EPYC).", "r²SCAN+rVV10 single point (71 atoms, 80 k-points): 26 s on 16 vCPUs (Intel Xeon).", "Together these used 10 vCPU-minutes."]}}